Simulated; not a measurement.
{"formula": "Na2UO4", "space_group": "Cmmm", "property": "relaxed structure and formation energy", "method": {"name": "r²SCAN", "program": "dft", "known_error": "On compounds of Pa to Cm in our tests, with or without rVV10, it missed over 50 measured formation enthalpies by 0.07 to 0.08 eV per atom and 147 volumes by 2.2% on average. Its competing phases and elements may have used any of our builds. Put on one zero, their energies agreed within 0.13 meV per atom in nine of ten, but about one magnetic run in fifty ended in another state."}, "notes": ["A learned potential took the relaxation's first steps, and DFT finished it. No distortion of lower symmetry was looked for, except any that an order of spins or orbitals brings, so the crystal may be unstable against one.", "The values with spin–orbit coupling rest on a further run, with no atom moved. All the others leave it out. With Pa to Cm we haven't tested the coupling's effect on the formation energy against measurement, and it can differ much between functionals and between programs.", "The hull is built from a list of measured and predicted phases of these elements, in the same method. Most of those were relaxed by a learned potential and then loosely by DFT, which in a few left the potential's cell as it was.", "In our tests the cohesive energies of Th to Cm missed by up to 1 eV per atom.", "A label such as O1 counts that element's sites, in the structure's order.", "The formation energy is relative to bcc Na, α-U and O₂ molecules.", "Uranium has no stable isotope, so this crystal is radioactive.", "Where empty 5f levels set the gap, that in r²SCAN can be far narrower than a hybrid functional's, and we haven't tested it against measurement.", "With spin–orbit coupling a gap in r²SCAN is usually too narrow, so it needn't be nearer the real one than the gap without."], "structure": {"cell": {"a": 6.679, "b": 9.696, "c": 3.491}, "sites": [["Na", "4e", 0.25, 0.25, 0], ["U", "2c", 0.5, 0, 0.5], ["O", "4g", 0.306, 0, 0], ["O", "4j", 0, 0.3004, 0.5]], "relaxed_in": "r²SCAN", "before_relaxation": {"source": "a calculated one from the Materials Project", "space_group": "Cmmm", "cell": {"a": 6.762, "b": 9.995, "c": 3.501}, "sites": [["Na", "4e", 0.25, 0.25, 0], ["U", "2c", 0.5, 0, 0.5], ["O", "4g", 0.308, 0, 0], ["O", "4j", 0, 0.3044, 0.5]]}}, "values": {"formation_energy_eV_per_atom": -2.76, "energy_above_hull_meV_per_atom": 56, "cohesive_energy_eV_per_atom": 5.47, "band_gap_eV": 2.28, "gap_is_direct": true, "least_direct_gap_eV": 2.28, "density_g_per_cm3": 5.11, "volume_Å3_per_atom": 16.15, "magnetic_order": "none", "formation_energy_with_spin_orbit_eV_per_atom": -2.792, "band_gap_with_spin_orbit_eV": 1.97, "least_direct_gap_with_spin_orbit_eV": 1.97, "dimensions_of_bonding": 3, "is_polar": false, "nearest_neighbours_Å": {"U–O": 1.94, "Na–O": 2.45}, "neighbours": {"Na": "6 O (2 at 2.45 and 4 at 2.46 Å)", "U": "6 O (2 at 1.94 and 4 at 2.17 Å, the nearest two 180° apart) [UO₆ octahedron, uneven bonds, angles 73 to 107°]", "O1": "2 U at 2.17 Å (107° apart) and 2 Na at 2.45 Å", "O2": "1 U at 1.94 Å and 4 Na at 2.46 Å"}, "shortest_distances_of_other_pairs_Å": {"Na–Na": 3.34, "Na–U": 3.42, "U–U": 3.49}, "lowest_mixture_of_other_formulas": [{"formula": "Na2U2O7", "space_group": "C2/m", "share_of_atoms": 0.524, "formation_energy_eV_per_atom": -3.025, "structure_is_from": "the Materials Project"}, {"formula": "Na4UO5", "space_group": "I4/m", "share_of_atoms": 0.476, "formation_energy_eV_per_atom": -2.529, "structure_is_from": "the Materials Project"}], "energy_above_that_mixture_meV_per_atom": 29}, "measured": ["Measured: density 5.71 g/cm³ (orthorhombic).", "Measured on Na2UO4 (α, Pbam): formation enthalpy -1897.7 kJ/mol (298 K, recommended average of five determinations, solution calorimetry).", "Measured on Na2UO4 (α, Pbam): formation enthalpy -1892.4 kJ/mol (298.15 K, solution calorimetry).", "Measured on Na2UO4 (β): formation enthalpy -1884.6 kJ/mol, or -2.7904 eV/atom (298.15 K, solution calorimetry).", "Measured on Na2UO4 (Pccn): volume 14.49 Å³/atom (diffraction)."], "notes_on_the_results": {"notes": ["Through its 6 O, Na shares edges with 4 Na and 4 U, and corners with 6 Na (Na–O–Na 157 to 162°). Through its 6 O, U shares edges with 8 Na and 2 U.", "The crystal lies 56 meV per atom above another structure of this formula, one from the Materials Project in space group Pbam. That structure has a formation energy of −2.816 eV per atom and 13.9 Å³ per atom, and is listed with 14 atoms in its primitive cell. On its own mesh of k-points, that structure's gap is 2.1 eV in r²SCAN. The Materials Project or the COD lists a sample in that space group.", "No moments survive from a start with parallel spins.", "The band gap is direct, at the zone-boundary point k = (0, 1, 0). The conduction bands are as low at Γ, to within 0.01 eV. Here k is in the reciprocal axes of the conventional cell."]}, "run_times": {"relaxation_and_ground_state": ["r²SCAN single point, 3 runs (7 atoms): from 10 s (54 k-points) to 20 s (336 k-points) on 4 vCPUs (Intel Xeon), summing to 47 s.", "r²SCAN relaxation (7 atoms, 80 k-points, 7 steps): 62 s on 4 vCPUs (Intel Xeon).", "r²SCAN single point with band energies, 2 runs (7 atoms, 105 k-points): 11 s (bands at 8 k-points) and 17 s (bands at 88 k-points) on 4 vCPUs (Intel Xeon).", "r²SCAN+SOC single point with band energies (7 atoms, 54 k-points, bands at 10 k-points): 18 s on 4 vCPUs (Intel Xeon).", "r²SCAN+SOC single point with band energies (7 atoms, 54 k-points, with a search for the band edges over many further k-points): 10 s on 16 vCPUs (Intel Xeon).", "Together these used 13 vCPU-minutes."]}}